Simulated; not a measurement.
{"material": "P6₃/mmc Ti₂GaN(0001) on Pbcn FeAl₃Si₂(001)", "family": "joints between two conductors", "design": {"substrate": "FeAl3Si2", "film": "Ti2GaN", "fit": 1}, "method": "One abrupt interface between two stoichiometric slabs in vacuum, at 0 K, with the film strained to the substrate. Each crystal was relaxed beforehand in r²SCAN+rVV10 in VASP. The learned potential PET-MAD ranked its faces and endings, and with D3 chose the arrangement, and but for a ferromagnet set the film's thinning and inner displacements and each slab's far face, which DFT holds as they are. r²SCAN+rVV10 in our DFT code (PAW, 480 eV, dipole correction) relaxed up to 6 Å on each side of the interface, and the same atoms of each slab alone, for up to three pairs of endings. The values are those of the pair with the highest work of separation less what its two cuts cost in the potential.", "check_against_measurements": {"summary": "The works were compared with published values for 30 pairs. The 6 pairs of solid elements, whose values rest on estimated surface energies, were 0.27 J/m² off (root mean square), but the 24 of a metal on a carbide, nitride or boride, mostly measured as liquid drops and then raised by 28% (the median by which the solid metals' calculated surface energies exceed their liquids' measured surface tensions), were 1.3 J/m² too high on average, and their differences hardly beat predicting none (1.15 against 1.26 J/m²). The work functions of 41 faces, nearly all of elements, were 0.31 eV off, and 0.11 eV too low on average. Works between other compounds, and the distance, are unchecked. About a fifth of the library was added after this comparison: most of its magnets, ordered alloys and semimetals, every crystal of over 24 atoms, and those with Pr, Nd or a noble gas.", "properties": {"work of separation": {"bar": "missed, with an error in a change of 1.18 J/m², against a bar of 0.45 and 1.44 for predicting no change", "least_change_taken_as_resolved": "1.45 J/m²"}, "contact potential": {"bar": "missed, with an error in a change of 0.41 eV, against a bar of 0.30 and 0.82 for predicting no change", "least_change_taken_as_resolved": "0.45 eV"}}}, "known_limit": "Where a line on other endings gives only their values, their warnings weren't printed. Such an ending may have a field, charge in its bands, next to no gap or rearranged atoms, as about half of those in a test of junctions did.", "warnings": ["Nothing tests whether the two crystals would react, or whether this interface could be grown. Other faces, endings or oxygen contents can give very different values."], "caution": "Some of these results are doubtful; see the notes after them.", "substrate": {"formula": "FeAl3Si2", "space_group": "Pbcn", "lattice_lengths_A": [6.012, 6.014, 9.382], "face": "(001)", "cells_in_the_ending": 1, "outer_planes_before_relaxing": "Al, Al₂Si₂ at 1.4 Å, Fe₂ at 2.3 Å", "bare_work_function_eV": 4.72}, "film": {"formula": "Ti2GaN", "space_group": "P6_3/mmc", "lattice_lengths_A": [2.993, 2.993, 13.243], "face": "(0001)", "cells_in_the_ending": 1, "outer_planes_before_relaxing": "Ti, N at 1.2 Å, Ti at 2.3 Å", "bare_work_function_eV": 4.88}, "fit": "14 cells of Ti₂GaN(0001) on 3 of FeAl₃Si₂(001), with [11-20] along [100], in 108.5 Å² and 220 atoms; the film is strained by +4.2% and −4.2% in the plane and +0.1% along its normal", "values": {"work_of_separation_J_per_m2": 4.06, "shortest_distance_across_A": 2.47, "contact_potential_eV": 0.15}, "standard_errors": {"work_of_separation_J_per_m2": 0.04, "contact_potential_eV": 0.22, "shortest_distance_across_A": 0.05}, "definitions": {"work_of_separation_J_per_m2": "The energy to part the interface into two relaxed slabs, with the film still strained.", "shortest_distance_across_A": "The shortest distance between an atom of the substrate and one of the film.", "contact_potential_eV": "The film's work function less the substrate's, on the bare faces that join.", "standard_errors": "Rough allowances for tied endings, a field in a slab or charge in r²SCAN's bands. They aren't statistical, and leave out the method's own error."}, "search": ["the learned potential PET-MAD, with D3's dispersion, relaxed 128 placings of 6 pairs of endings, and has a work of separation of 4.65 J/m² for this one", "FeAl₃Si₂ ends, before relaxing and in one cell of its face, in Al, Al₂Si₂ at 1.4 Å, Fe₂ at 2.3 Å", "Ti₂GaN ends, before relaxing and in one cell of its face, in Ti, N at 1.2 Å, Ti at 2.3 Å"], "other_endings": ["in the same DFT with FeAl₃Si₂ ending in Al₂Si₂, Fe₂ at 1.1 Å, Al₂Si₂ at 2.0 Å, which ranks 0.04 J/m² behind: contact potential +0.60 eV and work of separation 3.98 J/m²", "in the same DFT with FeAl₃Si₂ ending in Al₂, Al₂Si₂ at 1.4 Å, Fe₂ at 2.3 Å, which ranks 0.05 J/m² behind: contact potential +0.19 eV and work of separation 3.97 J/m²", "another pair of endings ties with the first, in this ranking or in the potential's alone, so its values could have come first"], "bonding": "shortest distance across 2.47 Å (Ti–Si, the film's atom first); contacts within 1.17 times their covalent radii and 0.7 Å of both atoms' shortest: Ti–Si 12.9 per nm² at 2.47–3.03 Å, Ti–Al 24.9 per nm² at 2.60–3.26 Å, Ti–Fe 0.9 per nm² at 3.24 Å", "structure": {"cell_A": [[6.012, 0.0, 0.0], [0.0, 18.041, 0.0], [0.0, 0.0, 40.32]], "symbols": "Al Al Al Si Si Fe Fe Si Si Al Al Al Al Al Al Si Si Fe Fe Si Si Al Al Al Al Al Al Si Si Fe Fe Si Si Al Al Al Al Al Al Si Si Fe Fe Si Si Al Al Al Al Al Al Si Si Fe Fe Si Si Al Al Al Al Al Al Si Si Fe Fe Si Si Al Al Al Al Al Al Si Si Fe Fe Si Si Al Al Al Al Al Al Si Si Fe Fe Si Si Al Al Al Al Al Al Si Si Fe Fe Si Si Al Al Al Ga Ti N Ti Ga Ti N Ti Ga Ti N Ti Ga Ti N Ti Ga Ti N Ti Ga Ti N Ti Ga Ti N Ti Ga Ti N Ti Ga Ti N Ti Ga Ti N Ti Ga Ti N Ti Ga Ti N Ti Ga Ti N Ti Ga Ti N Ti Ga Ti N Ti Ga Ti N Ti Ga Ti N Ti Ga Ti N Ti Ga Ti N Ti Ga Ti N Ti Ga Ti N Ti Ga Ti N Ti Ga Ti N Ti Ga Ti N Ti Ga Ti N Ti Ga Ti N Ti Ga Ti N Ti Ga Ti N Ti", "substrate_atoms": 108, "positions_from_the_learned_potential_A": [[2.73, 3.01, 7.0], [3.94, 5.26, 8.24], [5.15, 2.2, 8.22], [2.03, 1.01, 8.49], [0.92, 4.11, 8.54], [0.02, 0.11, 9.34], [3.01, 3.13, 9.41], [5.0, 4.07, 10.22], [4.01, 1.09, 10.2], [0.83, 2.23, 10.38], [2.23, 5.24, 10.42], [0.0, 18.03, 11.66], [2.99, 3.0, 11.69], [5.17, 3.81, 12.96], [3.85, 0.8, 12.96], [0.98, 1.97, 13.13], [2.02, 4.98, 13.13], [0.0, 5.94, 14.02], [3.01, 2.94, 14.02], [3.99, 4.98, 14.92], [5.03, 1.97, 14.92], [2.16, 0.8, 15.09], [0.84, 3.81, 15.09], [3.01, 2.95, 16.37], [5.95, 18.01, 16.4], [3.81, 5.06, 17.74], [5.2, 2.2, 17.69], [1.94, 0.99, 17.79], [1.0, 3.9, 17.69], [5.86, 0.04, 18.78], [2.96, 2.97, 18.74], [1.44, 4.1, 20.08], [4.21, 1.41, 19.89], [1.12, 1.62, 20.04], [2.7, 6.41, 20.1], [4.8, 4.05, 19.99], [2.73, 9.03, 7.0], [3.94, 11.27, 8.24], [5.15, 8.21, 8.22], [2.03, 7.02, 8.49], [0.92, 10.13, 8.54], [0.02, 6.13, 9.34], [3.01, 9.14, 9.41], [5.0, 10.08, 10.22], [4.01, 7.1, 10.2], [0.83, 8.24, 10.38], [2.23, 11.25, 10.42], [0.0, 6.01, 11.66], [2.99, 9.01, 11.69], [5.17, 9.82, 12.96], [3.85, 6.82, 12.96], [0.98, 7.99, 13.13], [2.02, 10.99, 13.13], [0.0, 11.96, 14.02], [3.01, 8.95, 14.02], [3.99, 10.99, 14.92], [5.03, 7.99, 14.92], [2.16, 6.82, 15.09], [0.84, 9.82, 15.09], [3.17, 9.02, 16.3], [0.02, 6.02, 16.41], [3.57, 11.59, 17.5], [4.7, 7.54, 18.09], [2.11, 7.13, 17.72], [1.11, 10.19, 17.64], [0.49, 5.9, 18.74], [2.9, 9.22, 18.51], [5.03, 10.01, 18.56], [5.33, 6.57, 20.44], [0.98, 8.57, 19.97], [2.05, 11.23, 19.92], [4.08, 8.89, 20.47], [2.73, 15.04, 7.0], [3.94, 17.28, 8.24], [5.15, 14.23, 8.22], [2.03, 13.03, 8.49], [0.92, 16.14, 8.54], [0.02, 12.14, 9.34], [3.01, 15.16, 9.41], [5.0, 16.09, 10.22], [4.01, 13.11, 10.2], [0.83, 14.26, 10.38], [2.23, 17.27, 10.42], [0.0, 12.02, 11.66], [2.99, 15.02, 11.69], [5.17, 15.84, 12.96], [3.85, 12.83, 12.96], [0.98, 14.0, 13.13], [2.02, 17.01, 13.13], [0.0, 17.97, 14.02], [3.01, 14.97, 14.02], [3.99, 17.01, 14.92], [5.03, 14.0, 14.92], [2.16, 12.83, 15.09], [0.84, 15.84, 15.09], [2.99, 15.09, 16.41], [5.96, 12.09, 16.32], [3.73, 17.31, 17.79], [5.12, 14.32, 17.76], [1.85, 13.24, 17.91], [0.9, 16.06, 17.85], [5.89, 12.18, 18.58], [2.92, 15.22, 18.76], [4.82, 16.28, 19.92], [5.55, 11.24, 20.55], [0.81, 14.14, 20.0], [1.82, 16.93, 20.02], [3.9, 13.37, 19.94], [5.33, 11.43, 33.32], [3.88, 10.58, 31.16], [5.44, 9.72, 30.02], [5.29, 11.44, 28.86], [3.84, 10.58, 26.72], [5.31, 11.48, 24.66], [5.44, 9.74, 23.58], [3.9, 10.59, 22.43], [0.6, 14.01, 33.32], [5.17, 13.16, 31.16], [0.72, 12.3, 30.02], [0.56, 14.02, 28.86], [5.13, 13.16, 26.72], [0.58, 14.05, 24.57], [0.76, 12.29, 23.49], [5.22, 13.12, 22.34], [1.89, 16.59, 33.32], [0.44, 15.73, 31.16], [2.0, 14.88, 30.02], [1.85, 16.6, 28.86], [0.4, 15.74, 26.72], [1.87, 16.59, 24.52], [2.01, 14.87, 23.37], [0.41, 15.71, 22.2], [2.32, 11.43, 33.32], [0.87, 10.58, 31.16], [2.43, 9.72, 30.02], [2.28, 11.44, 28.86], [0.83, 10.58, 26.72], [2.31, 11.47, 24.65], [2.46, 9.72, 23.57], [0.92, 10.53, 22.45], [3.61, 14.01, 33.32], [2.16, 13.16, 31.16], [3.72, 12.3, 30.02], [3.57, 14.02, 28.86], [2.12, 13.16, 26.72], [3.57, 14.06, 24.56], [3.75, 12.32, 23.49], [2.19, 13.11, 22.28], [4.9, 16.59, 33.32], [3.45, 15.73, 31.16], [5.01, 14.88, 30.02], [4.86, 16.6, 28.86], [3.41, 15.74, 26.72], [4.85, 16.61, 24.5], [5.0, 14.89, 23.37], [3.41, 15.68, 22.07], [0.17, 1.12, 33.32], [4.74, 0.27, 31.16], [0.29, 17.45, 30.02], [0.13, 1.13, 28.86], [4.7, 0.27, 26.72], [0.12, 1.13, 24.5], [0.29, 17.45, 23.34], [4.76, 0.22, 22.1], [1.46, 3.7, 33.32], [0.01, 2.85, 31.16], [1.58, 1.99, 30.02], [1.42, 3.71, 28.86], [5.99, 2.85, 26.72], [1.41, 3.68, 24.54], [1.58, 2.02, 23.37], [6.01, 2.89, 22.2], [3.18, 1.12, 33.32], [1.73, 0.27, 31.16], [3.29, 17.45, 30.02], [3.14, 1.13, 28.86], [1.69, 0.27, 26.72], [3.15, 1.14, 24.5], [3.32, 17.43, 23.31], [1.75, 0.27, 22.3], [4.47, 3.7, 33.32], [3.02, 2.85, 31.16], [4.58, 1.99, 30.02], [4.43, 3.71, 28.86], [2.98, 2.85, 26.72], [4.4, 3.67, 24.52], [4.57, 1.98, 23.31], [3.0, 2.85, 21.99], [5.76, 6.28, 33.32], [4.31, 5.42, 31.16], [5.87, 4.57, 30.02], [5.72, 6.29, 28.86], [4.27, 5.43, 26.72], [5.7, 6.25, 24.64], [5.85, 4.57, 23.42], [4.23, 5.47, 22.36], [1.03, 8.85, 33.32], [5.59, 8.0, 31.16], [1.15, 7.14, 30.02], [0.99, 8.86, 28.86], [5.56, 8.01, 26.72], [1.0, 8.86, 24.68], [1.13, 7.13, 23.53], [5.59, 8.03, 22.46], [2.75, 6.28, 33.32], [1.3, 5.42, 31.16], [2.86, 4.57, 30.02], [2.71, 6.29, 28.86], [1.26, 5.43, 26.72], [2.69, 6.25, 24.62], [2.81, 4.55, 23.39], [1.23, 5.5, 22.24], [4.04, 8.85, 33.32], [2.59, 8.0, 31.16], [4.15, 7.14, 30.02], [4.0, 8.86, 28.86], [2.55, 8.01, 26.72], [4.0, 8.86, 24.69], [4.13, 7.15, 23.55], [2.56, 8.02, 22.43]], "relaxed_positions_A": [[2.73, 3.01, 7.0], [3.94, 5.26, 8.24], [5.15, 2.2, 8.22], [2.03, 1.01, 8.49], [0.92, 4.11, 8.54], [0.02, 0.11, 9.34], [3.01, 3.13, 9.41], [5.0, 4.07, 10.22], [4.01, 1.09, 10.2], [0.83, 2.23, 10.38], [2.23, 5.24, 10.42], [0.0, 18.03, 11.66], [2.99, 3.0, 11.69], [5.17, 3.81, 12.96], [3.85, 0.8, 12.96], [0.98, 1.97, 13.13], [2.02, 4.98, 13.13], [0.0, 5.94, 14.02], [3.01, 2.94, 14.02], [3.99, 4.98, 14.92], [5.03, 1.97, 14.92], [2.16, 0.8, 15.09], [0.84, 3.81, 15.09], [3.01, 2.97, 16.38], [5.99, 18.04, 16.44], [3.85, 5.04, 17.72], [5.17, 2.18, 17.74], [2.01, 0.97, 17.84], [0.99, 3.89, 17.72], [5.9, 0.04, 18.84], [2.96, 2.98, 18.75], [1.5, 4.18, 20.09], [4.14, 1.41, 19.92], [1.07, 1.73, 20.01], [2.67, 6.55, 20.08], [4.81, 4.07, 19.99], [2.73, 9.03, 7.0], [3.94, 11.27, 8.24], [5.15, 8.21, 8.22], [2.03, 7.02, 8.49], [0.92, 10.13, 8.54], [0.02, 6.13, 9.34], [3.01, 9.14, 9.41], [5.0, 10.08, 10.22], [4.01, 7.1, 10.2], [0.83, 8.24, 10.38], [2.23, 11.25, 10.42], [0.0, 6.01, 11.66], [2.99, 9.01, 11.69], [5.17, 9.82, 12.96], [3.85, 6.82, 12.96], [0.98, 7.99, 13.13], [2.02, 10.99, 13.13], [0.0, 11.96, 14.02], [3.01, 8.95, 14.02], [3.99, 10.99, 14.92], [5.03, 7.99, 14.92], [2.16, 6.82, 15.09], [0.84, 9.82, 15.09], [3.15, 9.03, 16.33], [0.03, 5.99, 16.4], [3.6, 11.6, 17.49], [4.72, 7.53, 18.05], [2.1, 7.08, 17.69], [1.13, 10.18, 17.69], [0.44, 5.89, 18.73], [2.89, 9.15, 18.57], [5.02, 9.99, 18.53], [5.36, 6.62, 20.44], [0.98, 8.7, 20.1], [2.05, 11.25, 19.96], [4.12, 8.95, 20.5], [2.73, 15.04, 7.0], [3.94, 17.28, 8.24], [5.15, 14.23, 8.22], [2.03, 13.03, 8.49], [0.92, 16.14, 8.54], [0.02, 12.14, 9.34], [3.01, 15.16, 9.41], [5.0, 16.09, 10.22], [4.01, 13.11, 10.2], [0.83, 14.26, 10.38], [2.23, 17.27, 10.42], [0.0, 12.02, 11.66], [2.99, 15.02, 11.69], [5.17, 15.84, 12.96], [3.85, 12.83, 12.96], [0.98, 14.0, 13.13], [2.02, 17.01, 13.13], [0.0, 17.97, 14.02], [3.01, 14.97, 14.02], [3.99, 17.01, 14.92], [5.03, 14.0, 14.92], [2.16, 12.83, 15.09], [0.84, 15.84, 15.09], [2.97, 15.11, 16.42], [5.98, 12.11, 16.33], [3.8, 17.28, 17.81], [5.1, 14.33, 17.78], [1.86, 13.22, 17.92], [0.89, 16.05, 17.88], [5.9, 12.17, 18.6], [2.93, 15.19, 18.78], [4.86, 16.24, 19.94], [5.52, 11.23, 20.55], [0.83, 14.13, 20.01], [1.9, 16.97, 19.99], [3.9, 13.35, 19.94], [5.28, 11.47, 33.36], [3.83, 10.62, 31.2], [5.4, 9.76, 30.06], [5.24, 11.48, 28.9], [3.8, 10.62, 26.76], [5.3, 11.52, 24.69], [5.44, 9.79, 23.6], [3.88, 10.65, 22.45], [0.56, 14.05, 33.36], [5.12, 13.2, 31.2], [0.67, 12.34, 30.06], [0.52, 14.06, 28.9], [5.08, 13.2, 26.76], [0.58, 14.09, 24.59], [0.76, 12.35, 23.52], [5.23, 13.17, 22.35], [1.85, 16.63, 33.36], [0.4, 15.77, 31.2], [1.96, 14.92, 30.06], [1.81, 16.64, 28.9], [0.36, 15.78, 26.76], [1.85, 16.64, 24.52], [2.0, 14.92, 23.38], [0.4, 15.76, 22.18], [2.28, 11.47, 33.36], [0.83, 10.62, 31.2], [2.39, 9.76, 30.06], [2.24, 11.48, 28.9], [0.79, 10.62, 26.76], [2.3, 11.52, 24.68], [2.45, 9.77, 23.6], [0.91, 10.59, 22.49], [3.57, 14.05, 33.36], [2.12, 13.2, 31.2], [3.68, 12.34, 30.06], [3.53, 14.06, 28.9], [2.08, 13.2, 26.76], [3.57, 14.1, 24.57], [3.75, 12.37, 23.52], [2.21, 13.16, 22.29], [4.85, 16.63, 33.36], [3.4, 15.77, 31.2], [4.97, 14.92, 30.06], [4.81, 16.64, 28.9], [3.37, 15.78, 26.76], [4.84, 16.65, 24.52], [5.0, 14.93, 23.39], [3.41, 15.73, 22.11], [0.13, 1.16, 33.36], [4.69, 0.31, 31.2], [0.24, 17.49, 30.06], [0.09, 1.17, 28.9], [4.66, 0.31, 26.76], [0.11, 1.16, 24.53], [0.27, 17.49, 23.35], [4.74, 0.29, 22.13], [1.42, 3.74, 33.36], [-0.03, 2.89, 31.2], [1.53, 2.03, 30.06], [1.38, 3.75, 28.9], [5.94, 2.89, 26.76], [1.4, 3.73, 24.55], [1.57, 2.05, 23.39], [6.0, 2.93, 22.22], [3.14, 1.16, 33.36], [1.69, 0.31, 31.2], [3.25, 17.49, 30.06], [3.1, 1.17, 28.9], [1.65, 0.31, 26.76], [3.14, 1.18, 24.51], [3.3, 17.48, 23.33], [1.73, 0.33, 22.28], [4.42, 3.74, 33.36], [2.97, 2.89, 31.2], [4.54, 2.03, 30.06], [4.38, 3.75, 28.9], [2.94, 2.89, 26.76], [4.38, 3.71, 24.54], [4.56, 2.02, 23.34], [2.99, 2.9, 21.99], [5.71, 6.32, 33.36], [4.26, 5.46, 31.2], [5.83, 4.61, 30.06], [5.67, 6.33, 28.9], [4.23, 5.47, 26.76], [5.69, 6.28, 24.66], [5.83, 4.6, 23.43], [4.22, 5.51, 22.36], [0.99, 8.89, 33.36], [5.55, 8.04, 31.2], [1.1, 7.18, 30.06], [0.95, 8.9, 28.9], [5.51, 8.05, 26.76], [0.99, 8.9, 24.72], [1.12, 7.18, 23.57], [5.58, 8.06, 22.49], [2.71, 6.32, 33.36], [1.26, 5.46, 31.2], [2.82, 4.61, 30.06], [2.67, 6.33, 28.9], [1.22, 5.47, 26.76], [2.67, 6.29, 24.65], [2.8, 4.59, 23.41], [1.21, 5.55, 22.25], [4.0, 8.89, 33.36], [2.55, 8.04, 31.2], [4.11, 7.18, 30.06], [3.96, 8.9, 28.9], [2.51, 8.05, 26.76], [3.99, 8.9, 24.71], [4.11, 7.19, 23.56], [2.54, 8.08, 22.45]], "largest_force_eV_per_A": 0.07}, "notes_on_the_results": {"warnings": ["The interface has rearranged, moving an atom of Si in FeAl₃Si₂ by 2.6 Å. The work includes that, and another search could end elsewhere."]}, "run_times": ["structure search with the learned potential PET-MAD and D3 (220 atoms): 945 s on 16 vCPUs (AMD EPYC).", "r²SCAN+rVV10 relaxation of a slab in our DFT code, 7 runs (108 to 220 atoms): 132 to 1,282 s each on 16 vCPUs (AMD EPYC, Intel Xeon).", "r²SCAN+rVV10 single point of a slab in our DFT code, 7 runs (108 to 220 atoms): 65 to 978 s each on 16 vCPUs (AMD EPYC, Intel Xeon)."]}